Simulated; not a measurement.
{"formula": "PdRh3Te6", "space_group": "R3", "property": "optical response and colour of a metal", "method": {"name": "r²SCAN", "program": "dft", "known_error": "In our tests on 21 metals, its reflectance near 633 nm missed the measured one by 4 percentage points in the median, but by 19 to 28 in copper, TiN and AuAl₂, and in an earlier test by 38 in VN."}, "notes": ["The spectrum is that of independent particles, without local fields or spin–orbit coupling. The free electrons' damping isn't calculated, but taken as 0.1 eV. The transitions between bands are smeared by 0.1 eV, and their lifetimes, which would smooth peaks and dips, are left out.", "A reflectance is a flat surface's at normal incidence, and the colour is that of its mirror reflection in daylight. They and ε are means over polarisations. The film is free-standing and has that mean ε, and the sunlight is AM1.5G. The sphere is far smaller than the wavelength, and a value for a range is a mean over photon energy. The dip is the lowest clear local minimum from 390 to 750 nm, and its place is only rough.", "The lowest plasmon is taken as the first energy at which ε₁ rises through zero with an ε₂ under 2, or under 5 if that zero is sharp. The strongest peak of energy loss can lie far higher. Over 8 eV ε₁ often grazes zero, so the plasmon can be many eV wide, and another zero could have counted. Its energy hasn't been tested against measurement."], "structure": {"cell": {"a": 6.814, "c": 17.664}, "sites": [["Pd", "3a", 0, 0, 0], ["Rh", "3a", 0, 0, 0.2005], ["Rh", "3a", 0, 0, 0.5009], ["Rh", "3a", 0, 0, 0.7018], ["Te", "9b", 0.0002, 0.6946, 0.1022], ["Te", "9b", 0.0369, 0.3648, 0.2669]], "relaxed_in": "r²SCAN", "starting_structure": "a calculated one from the Alexandria database"}, "values": {"unscreened_plasma_energy_of_free_electrons_eV": 2.65, "least_unscreened_plasma_energy_over_polarisations_eV": 2.59, "polarisation_of_plasmon_and_onset": "none, as they are those of the mean ε", "lowest_plasmon_eV": 18.44, "interband_onset_eV": null, "reflectance_percent": {"450 nm": 53, "550 nm": 52, "633 nm": 50, "650 nm": 50}, "permittivity_at_633_nm": {"ε1": 5.4, "ε2": 20}, "dip_in_reflectance": {"wavelength_nm": 650, "reflectance_percent": 50}, "interband_ε2": {"0.5 eV": 50, "0.75 eV": 41, "1 eV": 29, "1.25 eV": 24, "1.5 eV": 20, "2 eV": 20, "3 eV": 16, "5 eV": 4.8}, "colour_CIELAB": {"L*": 77, "a*": -1, "b*": -2, "C*": 2}, "sunlight_absorbed_by_an_opaque_piece_percent": 45, "daylight_through_a_10_nm_film_percent": 21, "width_of_hyperbolic_range_eV": 0.0, "absorption_of_a_small_sphere_in_water_um2_per_um3": {"400 to 700 nm": 13, "700 to 1350 nm": 5.8}, "mean_interband_ε2_from_800_to_2500_nm": 31}, "ground_state": {"method": "r²SCAN", "program": "dft", "energy_above_hull_meV_per_atom": 63, "magnetic_order": "none"}, "notes_on_the_results": {"notes": ["The free electrons' plasma energy is 2.65 eV (2.6 across c and 2.8 along c). The mean ε₁ first rises through zero at 0.66 eV, but with an ε₂ of 42 that is too damped to count as a plasmon. The lowest zero that is sharp, or has little loss, is the plasmon at 18.44 eV.", "Up to 8 eV, the mean ε₂ of the transitions between bands has a local peak of 5.6 at 6.6 eV. It is already over 1 at 0.3 eV, the lowest energy that is looked at, so no onset is given. A clear window, in which it stays under 1 just above the plasmon, is looked for only where the plasmon lies under 5 eV.", "Between 0.5 and 5 eV, a small sphere of it in water absorbs with its most prominent peak at 4.96 eV, where its cross-section for each volume is 80 μm² per μm³ and ε is −1.2 + 5.7i for the polarisation that absorbs most. The sphere's plasmon needs ε₁ near −3.5 and a small ε₂.", "From 5.88 eV to 7.20 eV, ε₁ is negative for one polarisation and positive for another, and that is the widest of several such stretches. But to count as hyperbolic it has to be larger in size than ε₂ in both, and no such range is 0.05 eV wide. Within that stretch it comes nearest at 6.63 eV, where ε is 0.91 + 6.2i across c and −0.63 + 4.5i along c."]}, "run_times": {"this_property": ["r²SCAN single point with independent-particle optics (10 atoms, 320 k-points, 171 bands, k·p interpolation between the k-points): 3.3 min on 4 vCPUs (AMD EPYC)."]}}